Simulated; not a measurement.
{"formula": "Na3SbS3", "space_group": "P2_13", "property": "spin–orbit splittings at the band edges", "method": {"name": "r²SCAN with spin–orbit coupling", "program": "dft", "known_error": "In our tests on 11 semiconductors with no atom heavier than tellurium, r²SCAN's split-off energies were typically 5% under the measured ones (in Carrier and Wei, arXiv:cond-mat/0403409), while its gaps are usually too narrow, and its spin splittings have had only one test against measurement (Sakano et al., arXiv:1205.3005)."}, "notes": ["The bands, and so the gap, were made self-consistent with spin–orbit coupling, with no atom moved.", "Coordinates of k are in the reciprocal axes of the conventional cell.", "The remaining notes are on the crystal's structure and ground state.", "A real form can lie above another if it is made at high pressure or temperature. DFT can also misrank two forms, as r²SCAN puts rutile above anatase, and hcp Co above bcc.", "The gap in r²SCAN is typically 20 to 30% too narrow, by our tests."], "values": {"r²SCAN_gap_without_the_coupling_eV": 2.78, "r²SCAN_gap_with_the_coupling_eV": 2.74, "valence_top_at": "near k = (0.33, 0, 0.23)", "conduction_bottom_at": "near k = (0.42, 0.42, 0.42)", "valence_spin_splitting_meV": 23, "conduction_spin_splitting_meV": 20}, "structure": {"cell": {"a": 8.661}, "sites": [["Na", "4a", 0.0603, 0.0603, 0.0603], ["Na", "4a", 0.5691, 0.5691, 0.5691], ["Na", "4a", 0.8261, 0.8261, 0.8261], ["Sb", "4a", 0.2843, 0.2843, 0.2843], ["S", "12b", 0.0146, 0.2496, 0.3574]], "relaxed_in": "r²SCAN", "starting_structure": "a calculated one from the Materials Project"}, "ground_state": {"method": "r²SCAN", "program": "dft", "energy_above_hull_meV_per_atom": 8, "magnetic_order": "none"}, "notes_on_the_results": {"notes": ["Without the coupling, neither edge is a threefold level that lies clear of the other bands, so no split-off energy is given.", "Spins at the valence edge: the band's two branches lie 23 meV apart. The edge is a valley away from the k-points at which time reversal makes them meet, so it has no linear coefficient. Of such points the band comes nearest to the edge at X, 13 meV lower, near which its branches part by 2αk, with α of 0.27 eV Å along [1 0 0] and next to nothing across it.", "Spins at the conduction edge: the band's two branches lie 20 meV apart. The edge lies 0.105 Å⁻¹ from R, where time reversal makes them meet, and 5.2 meV lower than the band there. At R the level is fourfold, or nearly, so no one linear coefficient describes it.", "The remaining notes are on the crystal's structure and ground state.", "The crystal lies 8 meV per atom above another structure of this formula, one built by analogy with a form of Na₃SbO₃, in space group I-43m."]}, "run_times": {"this_property": ["r²SCAN+SOC single point with band energies (28 atoms, 3×3×3 k-mesh, with a search for the band edges over many further k-points): 2.1 min on 16 vCPUs (AMD EPYC)."]}}